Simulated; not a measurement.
{"formula": "BaSrTi2O6", "space_group": "P4/mmm", "property": "lattice thermal conductivity", "of": {"temperature_K": 300}, "method": {"name": "harmonic phonons by finite displacements in r²SCAN", "program": "Our DFT code for the forces and phonopy 4.13 for the interpolation, with our own scripts for the force constants and sums", "known_error": "In our tests of r²SCAN, 11 of 136 crystals with a measured structure had an imaginary mode, and in 7 crystals whose lowest mode was at 20i to 73i cm⁻¹, VASP's lay within 9 cm⁻¹ of it."}, "notes": ["The remaining notes are on the crystal's structure and ground state.", "The gap in r²SCAN is typically 20 to 30% too narrow, by our tests."], "caution": "Some of these results are doubtful; see the notes after them.", "structure": {"cell": {"a": 3.951, "c": 7.899}, "sites": [["Ba", "1a", 0, 0, 0], ["Sr", "1b", 0, 0, 0.5], ["Ti", "2h", 0.5, 0.5, 0.2551], ["O", "1c", 0.5, 0.5, 0], ["O", "1d", 0.5, 0.5, 0.5], ["O", "4i", 0, 0.5, 0.2583]], "relaxed_in": "r²SCAN", "starting_structure": "a calculated one from the Alexandria database"}, "values": {"conductivity_W_per_m_K": null}, "ground_state": {"method": "r²SCAN", "program": "our DFT code", "energy_above_hull_meV_per_atom": 5, "magnetic_order": "none"}, "notes_on_the_results": {"notes": ["No conductivity was calculated, since the Boltzmann equation needs every phonon to be real.", "There are imaginary modes at 5 of the 7 wavevectors that were calculated. The lowest calculated mode is 165i cm⁻¹ at Γ. It has 57% of its kinetic energy on O and 42% on Ti, and moves the atoms mostly along c. O moves furthest. So the crystal would distort at 0 K, unless zero-point motion prevents it. Heat can make such a structure stable, which harmonic phonons can't show."]}, "run_times": {"this_property": ["Our DFT code, r²SCAN single point, 13 runs (10 atoms, 256 k-points): 10 to 32 s each on 4 vCPUs (AMD EPYC), summing to 5.8 min.", "Our DFT code, r²SCAN single point, 30 runs: from 12 s (20 atoms, 128 k-points) to 43 s (40 atoms, 64 k-points) on 16 vCPUs (AMD EPYC), summing to 11 min.", "Our DFT code, r²SCAN DFPT permittivity and Born charges with their ground state (10 atoms, 128 k-points, 128-point k-mesh for the density and further k-points of its own for the field's response): 11 s on 16 vCPUs (AMD EPYC).", "phonopy, phonon spectrum and thermal properties from given force constants (10 atoms): 3 s on 4 vCPUs (AMD EPYC).", "phonopy, phonon density of states from given force constants (10 atoms): 3 s on 4 vCPUs (AMD EPYC).", "Together these used 3.4 vCPU-hours."]}}